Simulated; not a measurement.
{"step": "Al(CH3)3* → Al(CH3)2* + CH3*", "covered_by": "I*, 8 in the cell, or 5.7 a nm²", "face": "Al₃Ta(110)", "about": "Part of a network of reactions for the thermal atomic layer deposition of Al3Ta on itself. The slab was cut from the crystal at rev-vdW-DF2's lattice (a = 3.846, c = 8.550 Å), and is 8.1 Å thick, with its lowest 57% of atoms held and Al outermost. In rev-vdW-DF2 it had the lowest surface energy of 23 endings of 9 low-index faces that aren't polar, each in its smallest cell, at chemical potentials midway between those of the film's equilibria with its two neighbouring solids. In rev-vdW-DF2's tests of this slab with Cl, CO and an adatom, a finer k-mesh than the energies' moved an energy of adsorption by up to 0.01 eV (0.7%), a wider cell (where the site was the same) by 0.01 eV (0.6%), and more held layers by 0.04 eV (2.3%), where the percentages are of those energies' mean size.", "method": "Plane-wave PAW DFT in our DFT code. rev-vdW-DF2 made the structures and vibrations, from starts that learned potentials proposed, and r²SCAN+rVV10, optB88-vdW and RPBE are single points on those structures. optB88-vdW is close kin to rev-vdW-DF2, so their agreement shows little. RPBE has no dispersion, so it binds large fragments too weakly, to the slab and to each other. A star marks what is adsorbed. Energies are electronic, with no zero-point energy unless they say so. PET-MAD ran with D3 dispersion. The slab is Al66Ta18, with its lowest 48 atoms held, in a cell of 1.40 nm² by 27.5 Å, with a dipole correction. Its k-mesh is 2×2 shifted for structures and 3×3 for energies, which are extrapolated from a Gaussian smearing of 0.2 eV. Each energy had a search for lower electronic states. rev-vdW-DF2's also tested for a magnet, and the other methods have spin only where it found one. In a bond or a structure the slab's atoms are marked (s) and the layer's (l), and z is from the slab's highest atom under the layer alone. Atoms count as bonded within 1.22 times the sum of their covalent radii plus 0.1 Å, and hollows of different stacking aren't told apart. Wavenumbers are with the slab held still, so by the reduced mass the stretch of a bond to one of its atoms is too low, by up to about half where that atom is much the lighter. The layer is held still too, so the stretch of a heavy atom's bond to one of its light atoms can be several times too low. The layer's copies are spectators, and whatever the equation names is added to them. Every structure has that same count, which stay whole on the slab but are arranged anew, and its energy is taken against the layer alone, as its own search arranged it, which needn't be the lowest way. What is added can squeeze the spectators into the rest of a small cell, which can cost more than on a wide face at this coverage. Only a metal atom that is added, bare or in a complex, may bond to spectators, and not if one of its ligands is their like. Any other bond to one counts as another species, and so as another step. Whether such a layer would form, or last at a process's temperature, isn't tested here. Each reactant and product is at its lowest found, in a cell of its own with the whole layer. But Al(CH3)3* was sought by landing the free molecule, so a lower form may lie behind a barrier. A path may pass through such a form, and the values still count from the given one.", "the_layer_alone_in_rev-vdW-DF2": {"copies_by_their_bonds": {"I to 2 Al": 4, "I to 2 Al and 1 Ta": 2, "I to 1 Al": 2}}, "search": "The learned potential PET-MAD began 18 scans and 40 guesses with the bonds half made, tried tops in 96 further arrangements of the spectators, and refined the lowest. A further search put DFT's top on the clean face among the spectators. DFT tried only the lowest few paths, and a lower one may exist. Moves between sites, of the spectators too, are taken to be faster than the step.", "known_errors": ["Against 15 barriers of small molecules on Ru, Rh, Ir and NiAl, derived from measurements (three are those of functionals that match molecular beams, one of them RPBE), the mean absolute error was 0.41 eV (46% of the mean size) in rev-vdW-DF2, 0.50 (55%) in r²SCAN+rVV10, 0.35 (39%) in optB88-vdW and 0.16 (18%) in RPBE. On average rev-vdW-DF2 put the 7 from the gas 0.56 eV (77%) too low, the 5 splittings on the surface 0.29 eV (31%) too low and the 3 recombinations 0.28 eV (22%) too high. In rev-vdW-DF2, 29 differences between them of over 0.2 eV (0.87 on average) were 58% off, and 86% had the right sign. So rev-vdW-DF2 missed our pass mark (0.2 eV and 25%, with differences under 50% off and 85% right in sign). RPBE met it. Trends between faces are barely tested. No measured case had a halogen, a precursor or a large ligand, or was on Mo or a silicide.", "In all 26 whole reactions that were checked against tabulated enthalpies (of metal halides, carbonyls and RuO₄), all four methods put the way from the gaseous precursor to the film too far uphill, by a mean 1.6 to 1.9 eV a molecule (47% to 57% of the mean size). Their spread doesn't show this error, and how it's shared among the steps is unknown.", "That check is of clean faces. Among spectators only two values were checked, water's binding among O on Ru and CO's barrier to burning among O on Rh (with 0.44 of a layer, against the measured 0.5), and the mean absolute error was 0.18 eV (20% of the mean size) in rev-vdW-DF2, 0.33 (37%) in r²SCAN+rVV10, 0.18 (21%) in optB88-vdW and 0.27 (30%) in RPBE. These are too few for a pass.", "A lower arrangement may exist. A fragment that is no step's reactant has seldom had such a start.", "Of 161 random states and tops on covered faces, a search twice as long from another seed found one lower by over 0.1 eV for 29 (18%), by 1.12 eV at most, and only a higher one for 25. It found one for 1 of the 2 that had none.", "In 14 random cases with no spin in the narrower cells, VASP's r²SCAN+rVV10 gave the saddles' heights over their two ends within 0.008 eV of this program's on average (1.0% of their mean size), and 0.04 eV at worst."], "outcome": "On the lowest proposed path DFT couldn't converge this step's saddle, so the barrier is only an estimate, which may be too high or too low. The top is no stationary point: DFT relaxed it with its reacting coordinates held where PET-MAD's path was highest, and with springs on any other bond within the adsorbate that was about to part. ", "top_above_the_reactants_eV": {"clean": {"rev-vdW-DF2": 0.31, "r²SCAN+rVV10": 0.38, "optB88-vdW": 0.29, "RPBE": 0.27}}, "top_above_the_free_molecule_eV": {"clean": {"rev-vdW-DF2": -0.87, "r²SCAN+rVV10": -1.01, "optB88-vdW": -0.83, "RPBE": 0.01}}, "top_above_the_products_eV": {"clean": {"rev-vdW-DF2": 0.13, "r²SCAN+rVV10": 0.04, "optB88-vdW": 0.17, "RPBE": 0.26}}, "reaction_energy_eV": {"covered": {"r²SCAN+rVV10": -0.03, "optB88-vdW": -0.24, "RPBE": -0.38, "signs": "too near zero to tell"}, "clean": {"rev-vdW-DF2": 0.18, "r²SCAN+rVV10": 0.34, "optB88-vdW": 0.12, "RPBE": 0.01}}, "in_rev-vdW-DF2": {"apart": {"Al(CH3)3*": "C to 1 Al; Al to a spectator's I", "Al(CH3)2*": "it lies clear of the slab; Al to a spectator's I (×2)", "CH3*": "C to 1 Al"}, "at_the_top": {"bonds_to_the_slab_Å": {"C2–Al(s)": [2.03]}, "own_bonds_Å": {"Al1–C6": 1.95, "Al1–C10": 1.95}, "bader_charge_e": 0.03, "bader_charges_e": {"Al1": 2.17, "C2": -0.7, "C6": -0.74, "C10": -0.74}, "work_function_eV": {"the_layer_alone": 5.06, "with_it": 4.57}, "wavenumbers_cm-1": "35i 30 65 99 123 128 134 154 167 170 230 245 440 572 580 604 637 653 669 705 728 1137 1178 1182 1371 1379 1390 1393 1396 1405 2900 2932 2937 2974 2997 3003 3020 3033 3037", "to_the_nearest_spectators_Å": ["Al1–I(l) 2.57", "H7–I(l) 3.19", "H3–I(l) 3.24"], "structure_Å": "Al1 0.00 0.00 4.76; C2 -0.80 -2.23 1.86; H3 -0.63 -3.04 2.58; H4 -1.67 -1.64 2.20; H5 0.08 -1.56 1.85; C6 0.53 -1.80 5.28; H7 1.51 -2.10 4.88; H8 -0.22 -2.54 4.93; H9 0.56 -1.87 6.38; C10 -1.34 1.06 5.69; H11 -1.16 1.00 6.78; H12 -1.36 2.11 5.40; H13 -2.35 0.64 5.52; Al(s) -1.39 -2.86 0.03; I(l) 1.51 1.20 3.05; I(l) 2.77 -3.29 2.21; I(l) 0.06 -6.08 1.67"}}, "notes": ["Al(CH3)3* is bound differently on the clean face (Al to 2 Al and 1 Ta; C to 1 Al (×2)), so the two faces' values are of unlike states.", "Al(CH3)2* is bound differently on the clean face (Al to 4 Al and 1 Ta), so the two faces' values are of unlike states.", "On the clean face, the saddle's mode hardly changes the reacting Al–C distance, so it's mainly another motion, such as a turn, a slide or an approach to the slab.", "The two faces' tops are bound in unlike ways, so their difference includes a change of path.", "In RPBE the reactant lies above the free molecule at this structure, so barriers and rates from that state mean little there."], "doubts": ["The barrier to getting through the layer from the gas has no estimate here, and may be what limits this step.", "Some of these results are doubtful; see the notes after them."], "notes_on_the_results": {"doubts": ["On PET-MAD 6 of 56 starts of Al(CH3)3* broke up, so it may split where it reaches the slab, as most of those starts put it in a ready hole in the layer. Its state is only the lowest that stayed whole.", "In rev-vdW-DF2 2 of 5 starts of Al(CH3)3* on the clean face didn't stay as they were. The lowest of those became Al(CH3)2* + CH3*, 0.03 eV above the given state, which may be short-lived.", "In rev-vdW-DF2 1 of 5 starts of Al(CH3)2* didn't stay as they were. The lowest of those became Al(CH3)* + CH3*, 0.12 eV above the given state, which may be short-lived."]}, "run_times": ["a search for a fragment's layers with the learned potential PET-MAD (102 atoms): 1,970 s on 16 vCPUs (AMD EPYC).", "anneals by molecular dynamics, and relaxations with a learned potential, and not DFT (92 atoms): 148 s on one shared H100.", "relaxations with a learned potential, and not DFT (92 atoms): 1 s on one shared H100.", "rev-vdW-DF2 relaxation of a slab in our DFT code, 4 runs (92 atoms): 88 to 158 s each on 16 vCPUs (AMD EPYC).", "rev-vdW-DF2 single point on a slab in our DFT code, with a search for lower electronic states, 4 runs (92 to 105 atoms): 44 to 363 s each on 16 vCPUs (AMD EPYC, Intel Xeon).", "a search for a fragment's poses with the learned potential PET-MAD (97 atoms): 1,366 s on 16 vCPUs (Intel Xeon).", "a search for a step's saddles with the learned potential PET-MAD, 3 runs (97 to 105 atoms): 823 to 2,118 s each on 16 vCPUs (AMD EPYC).", "a search for a fragment's poses among spectators with the learned potential PET-MAD (105 atoms): 873 s on 16 vCPUs (Intel Xeon).", "rev-vdW-DF2 search for a saddle and its ends in our DFT code, with the learned potential PET-MAD choosing the steps, 2 runs (105 atoms): 546 to 1,753 s each on 16 vCPUs (AMD EPYC).", "r²SCAN+rVV10 single point on a slab in our DFT code, with a search for lower electronic states, 2 runs (92 to 105 atoms): 334 to 464 s each on 16 vCPUs (Intel Xeon).", "optB88-vdW single point on a slab in our DFT code, with a search for lower electronic states, 2 runs (92 to 105 atoms): 165 to 272 s each on 16 vCPUs (Intel Xeon).", "RPBE single point on a slab in our DFT code, with a search for lower electronic states, 2 runs (92 to 105 atoms): 43 to 69 s each on 16 vCPUs (AMD EPYC, Intel Xeon).", "rev-vdW-DF2 force constants of an adsorbate by finite differences in our DFT code, 3 runs (105 atoms): 401 to 665 s each on 16 vCPUs (AMD EPYC)."]}